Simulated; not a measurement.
{"formula": "EuO", "space_group": "Fm-3m", "property": "the gap and the moments in HISS, a hybrid with two range separations", "method": {"name": "a middle-range hybrid, starting from the crystal as relaxed in r²SCAN", "program": "our DFT code", "run_in": "HISS", "in_general": "HISS has exact exchange only at middle range (Lucero et al., 2012). Spin–orbit coupling and zero-point motion are left out. Allowing for those, in our tests it usually beat HSE06 in main-group semiconductors above 1.5 eV (tetrahedral ones mostly within 0.3), copper and silver halides, and wide-gap ionic crystals, though there it stays too narrow. Narrower gaps were too wide, and transition-metal oxides' by up to 3 eV. Our DFT code gives the levels and the moments, and our own scripts find the band edges among them.", "caveats": ["The ground state's runs didn't search the filling of the open d or f shell, so a state of lower energy, perhaps with a gap, may have been missed.", "With divalent europium a hybrid's gap can depend on the code. In HSE06, on the same structures of 18 such crystals, VASP's gap was 6 to about 75% narrower than that of our DFT code, with a median of 13%. The difference was mostly about 0.2 eV, so it matters most in narrow gaps. Our DFT code is probably nearer to HSE06's own result, since its all-electron and PAW gaps agreed within 3% in three such crystals, though no independent code has confirmed that.", "The authors of HISS fitted its three parameters partly to the band gaps of a small set of solids, and this crystal may have been among them."]}, "notes": ["Our DFT code calculated the crystal as relaxed in r²SCAN, with no atom moved and in its magnetic order, in HISS, which has exact exchange only at middle range, on PBE: at most 36%, where two electrons are 0.8 Å apart, and none where they meet or are far apart."], "values": {"band_gap_by_HISS_in_eV": 0.54, "excess_of_the_least_direct_gap_over_the_band_gap_by_HISS_in_eV": 0.17}, "structure": {"cell": {"a": 5.047}, "sites": [["Eu", "4a", 0, 0, 0], ["O", "4b", 0.5, 0.5, 0.5]], "relaxed_in": "r²SCAN", "starting_structure": "a measured one from the Crystallography Open Database"}, "notes_on_the_results": {"notes": ["Band gap (HISS): 0.54 eV, indirect, from Γ to X. Both edges belong to the majority spin. The least direct gap within one spin is 0.71 eV, at X. With divalent europium the gap in other hybrids depends on the code: VASP's is usually narrower than our DFT code's.", "Band gap (r²SCAN): none, as the valence and conduction bands overlap, by at least 0.29 eV. The density of states at the Fermi level, averaged over about 0.1 eV, is 0.47 per eV per atom. Its spin polarisation is 84%, in favour of the majority spin. It isn't a half-metal: the minority spin has a gap of 3.83 eV, but the Fermi level lies 0.24 eV above it. But r²SCAN puts europium's filled 4f states too high, which often closes a gap, and makes what is said of the two spins unreliable. The electrons here nearly fill whole bands, so the real crystal may well be a semiconductor.", "Moments in HISS: Eu 6.76 (6.65 before) μB, with a net moment of 7.00 μB per formula unit."]}, "run_times": {"this_calculation": ["Our DFT code, HISS single point with band energies, 3 runs (2 atoms, 432 k-points, bands at 4 k-points, spin-polarised): 28 to 80 s each on 16 vCPUs, summing to 2.7 min.", "Our DFT code, PBEsol+U single point, 2 runs (2 atoms, 4×4×4 k-mesh, spin-polarised): 1 to 3 s each on 4 vCPUs (Intel Xeon).", "Our DFT code, PBEsol+U search for the lowest filling of the orbitals (2 atoms, 4×4×4 k-mesh, spin-polarised, light settings): 2 s on 4 vCPUs (Intel Xeon).", "Together these used 44 vCPU-minutes."]}}